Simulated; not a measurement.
{"formula": "La2Rh3Si", "space_group": "R-3m", "property": "plasma frequency and Fermi velocity", "method": {"name": "r²SCAN", "program": "The DFT code and BoltzTraP2 26.3.1", "known_error": "In our tests on 28 metals, its plasma frequencies missed the measured ones by 13% in the median and were mostly too high, most of all in the magnets Fe and FeSn, at 1.7 and 2.6 times the measured."}, "notes": ["BoltzTraP2 interpolated the bands from 518 irreducible k-points. The sums over the Fermi surface are at 300 K, without spin–orbit coupling. The plasma frequency is Drude's, unscreened. All electrons are taken to have one mean free path λ, which isn't calculated. Correlations that make electrons heavier are left out."], "values": {"plasma_frequency_eV": 4.52, "rms_fermi_velocity_1e5_m_per_s": 5.68, "resistivity_times_mean_free_path_1e-16_ohm_m2": 14.1, "lowest_plasma_frequency_eV": 4.03, "highest_plasma_frequency_eV": 5.36, "resistivity_times_mean_free_path_along_best_axis_1e-16_ohm_m2": 10.7, "resistivity_times_mean_free_path_along_worst_axis_1e-16_ohm_m2": 16.7}, "structure": {"cell": {"a": 5.705, "c": 11.83}, "sites": [["La", "6c", 0, 0, 0.3678], ["Rh", "9d", 0.5, 0, 0.5], ["Si", "3a", 0, 0, 0]], "relaxed_in": "r²SCAN", "starting_structure": "a calculated one from the Alexandria database"}, "ground_state": {"method": "r²SCAN", "program": "dft", "energy_above_hull_meV_per_atom": 62, "magnetic_order": "none"}, "notes_on_the_results": {"notes": ["The plasma frequency is 4.03 eV in the ab plane and 5.36 along c, with a root mean square of 4.52. On their own k-mesh, these sums have 0.45 states per eV and atom at the Fermi level.", "The resistivity times λ is 16.7 × 10⁻¹⁶ Ω m² in the ab plane and 10.7 along c, with a harmonic mean of 14.1."]}, "run_times": {"this_property": ["r²SCAN single point with band energies, 2 runs (6 atoms, 500 k-points): 11 s (bands at 77 k-points) and 21 s (bands at 231 k-points) on 4 vCPUs (AMD EPYC).", "r²SCAN single point with band energies, 3 runs (6 atoms, 500 k-points): from 9 s to 11 s (both of those: bands at 320 k-points) on 16 vCPUs (AMD EPYC), summing to 30 s.", "BoltzTraP2, band interpolation and Boltzmann transport, 3 runs (6 atoms, 5 bands): from 6 s (518 irreducible k-points) to 7 s (231 irreducible k-points) on 4 vCPUs (Intel Xeon), summing to 20 s.", "Together these used 11 vCPU-minutes."]}}